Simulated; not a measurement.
{"formula": "PtBi5", "space_group": "Cm", "property": "Bader charges", "method": {"name": "r²SCAN+rVV10, with Bader's analysis of the density", "program": "our DFT code", "known_error": "In our tests on over 100 crystals, our DFT code's and VASP's mean charges of an element differed by 0.01 e in the median, and by about 0.3 e at most, in perchlorates, where our DFT code's match a calculation with all the electrons."}, "notes": ["Sites are numbered by element in the order of the structure's list, and are given only where an element's atoms differ by 0.05 e or more.", "A Bader charge is not an oxidation state: in a salt it's usually smaller, and in an alloy it also counts how the atoms share the space.", "Our own script averages the atoms' charges, and gives any maximum of the density on a bond between two like atoms of a non-metal or metalloid to those atoms.", "Electrons between the atoms, as in an electride, count as an atom's unless the density has a maximum there.", "The values leave out spin–orbit coupling."], "caution": "The crystal's structure or ground state is in some doubt; see the notes after the results.", "structure": {"cell": {"a": 13.013, "b": 4.003, "c": 6.797, "beta": 93.8}, "sites": [["Pt", "2a", 0, 0, 0], ["Bi", "2a", 0.048, 0, 0.4033], ["Bi", "2a", 0.3648, 0, 0.1482], ["Bi", "2a", 0.4215, 0, 0.7183], ["Bi", "2a", 0.6505, 0, -0.0361], ["Bi", "2a", 0.7247, 0, 0.5297]], "relaxed_in": "r²SCAN+rVV10", "starting_structure": "a calculated one from the Alexandria database"}, "values": {"mean_charges_e": {"Pt": -0.92, "Bi": 0.18}, "charges_of_unlike_sites_e": {"Bi1": 0.22, "Bi2": 0.22, "Bi3": 0.28, "Bi4": 0.31, "Bi5": -0.11}, "mean_basin_volumes_Å3": {"Pt": 24.1, "Bi": 30.5}}, "ground_state": {"method": "r²SCAN+rVV10", "program": "our DFT code", "energy_above_hull_meV_per_atom": 108, "magnetic_order": "none"}, "notes_on_the_results": {"notes": ["The remaining notes are on the crystal's structure and ground state.", "The crystal's relaxation moved far from the starting structure."]}, "run_times": {"this_property": ["Our DFT code, r²SCAN+rVV10 single point with Bader charges (6 atoms, 540 k-points): 11 s on 16 vCPUs (Intel Xeon)."]}}